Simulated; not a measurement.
{"formula": "Pt2Cu3", "space_group": "R-3m", "property": "plasma frequency and Fermi velocity", "method": {"name": "r²SCAN", "program": "The DFT code and BoltzTraP2 26.3.1", "known_error": "In our tests on 28 metals, its plasma frequencies missed the measured ones by 13% in the median and were mostly too high, most of all in the magnets Fe and FeSn, at 1.7 and 2.6 times the measured."}, "notes": ["BoltzTraP2 interpolated the bands from 299 irreducible k-points. The sums over the Fermi surface are at 300 K, without spin–orbit coupling. The plasma frequency is Drude's, unscreened. All electrons are taken to have one mean free path λ, which isn't calculated. Correlations that make electrons heavier are left out."], "caution": "The crystal's structure or ground state is in some doubt; see the notes after the results.", "values": {"plasma_frequency_eV": 7.07, "rms_fermi_velocity_1e5_m_per_s": 8.36, "resistivity_times_mean_free_path_1e-16_ohm_m2": 8.43, "lowest_plasma_frequency_eV": 5.35, "highest_plasma_frequency_eV": 7.79, "resistivity_times_mean_free_path_along_best_axis_1e-16_ohm_m2": 6.98, "resistivity_times_mean_free_path_along_worst_axis_1e-16_ohm_m2": 14.4}, "structure": {"cell": {"a": 2.694, "c": 31.649}, "sites": [["Pt", "6c", 0, 0, 0.4011], ["Cu", "3a", 0, 0, 0], ["Cu", "6c", 0, 0, 0.1973]], "relaxed_in": "r²SCAN", "starting_structure": "a calculated one from the Alexandria database"}, "ground_state": {"method": "r²SCAN", "program": "dft", "energy_above_hull_meV_per_atom": 33, "magnetic_order": "none"}, "notes_on_the_results": {"notes": ["The plasma frequency is 7.79 eV in the ab plane and 5.35 along c, with a root mean square of 7.07.", "The resistivity times λ is 6.98 × 10⁻¹⁶ Ω m² in the ab plane and 14.4 along c, with a harmonic mean of 8.43.", "The remaining notes are on the crystal's structure and ground state.", "Learned potentials relaxed some other structures of this formula and put them higher, and DFT didn't calculate them, so one may still be lower."]}, "run_times": {"this_property": ["r²SCAN single point with band energies, 3 runs (5 atoms, 675 k-points): from 11 s (bands at 132 k-points) to 16 s (bands at 320 k-points) on 4 vCPUs (AMD EPYC), summing to 42 s.", "BoltzTraP2, band interpolation and Boltzmann transport, 2 runs (5 atoms, 7 bands): 13 s (299 irreducible k-points) and 14 s (132 irreducible k-points) on 4 vCPUs (AMD EPYC).", "Together these used 4.6 vCPU-minutes."]}}